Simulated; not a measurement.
{"formula": "Ca3CoN3", "space_group": "Cmcm", "property": "Bader charges", "method": {"name": "r²SCAN, with Bader's analysis of the density", "program": "our DFT code", "known_error": "In our tests on over 100 crystals, our DFT code's and VASP's mean charges of an element differed by 0.01 e in the median, and by about 0.3 e at most, in perchlorates, where our DFT code's match a calculation with all the electrons."}, "notes": ["A Bader charge is not an oxidation state: in a salt it's usually smaller, and in an alloy it also counts how the atoms share the space.", "Our own script averages the atoms' charges, and gives any maximum of the density on a bond between two like atoms of a non-metal or metalloid to those atoms.", "The remaining notes are on the crystal's structure and ground state.", "A non-collinear magnetic order, of which none was calculated, may be lower.", "r²SCAN can choose the wrong magnetic order, or give one to a crystal that really has none."], "caution": "The crystal's structure or ground state is in some doubt; see the notes after the results.", "values": {"mean_charges_e": {"Ca": 1.43, "Co": 0.64, "N": -1.64}, "mean_basin_volumes_Å3": {"Ca": 12.9, "Co": 16.0, "N": 16.8}}, "structure": {"cell": {"a": 8.505, "b": 9.931, "c": 4.972}, "sites": [["Ca", "4c", 0, 0.1074, 0.25], ["Ca", "8g", 0.2218, 0.3787, 0.25], ["Co", "4c", 0, 0.6896, 0.25], ["N", "4c", 0, 0.876, 0.25], ["N", "8g", 0.1982, 0.634, 0.25]], "relaxed_in": "r²SCAN", "starting_structure": "a calculated one from the Open Quantum Materials Database"}, "ground_state": {"method": "r²SCAN", "program": "our DFT code", "energy_above_hull_meV_per_atom": 23, "magnetic_order": "antiferromagnetic"}, "notes_on_the_results": {"notes": ["The remaining notes are on the crystal's structure and ground state.", "The crystal lies 23 meV per atom above another structure of this formula, one from the Materials Project in space group P6_3/m.", "Calculated moments can open a gap as narrow as this crystal's in one that is really a metal, as r²SCAN's do in TaSe₂, though a real gap may also be wider."]}, "run_times": {"this_property": ["Our DFT code, r²SCAN single point with Bader charges (28 atoms, 108 k-points, spin-polarised): 64 s on 16 vCPUs (AMD EPYC)."]}}